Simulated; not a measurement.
{"formula": "Li2MgSiO4", "space_group": "P2_1/c", "property": "Seebeck coefficient against doping and temperature", "of": {"carriers": "holes"}, "method": {"name": "Boltzmann equation at a constant relaxation time, on r²SCAN's bands with spin–orbit coupling", "program": "The DFT code and BoltzTraP2 26.3.1", "known_error": "In our only tests with gaps over 1 eV in r²SCAN, on three oxides and TiCoSb, whose gaps reach 2.2 eV, it fell short of all 14 measured coefficients, typically by a third. Our checks add no k-points between the lines that a note describes, so a value can occasionally be off by several times what they show, above all where many bands cross near an edge, as in a supercell."}, "notes": ["Each mass is that of one parabolic band with as many holes and the same conductivity or Seebeck coefficient.", "The values without an axis are for grains of all orientations side by side. In so low a symmetry the axes are the conductivity's principal ones, which are found anew at each doping and temperature.", "While one sign of carrier conducts, the coefficient depends on how the relaxation time changes with energy, and not on its length. The second set of values has scattering in proportion to the density of states, which in doped crystals missed measurements by more, nearly always falling short, and sometimes had the wrong sign.", "Doping only moves the Fermi level in the static crystal's bands, which is crude at 10²¹ per cm³. Phonon drag and polarons are left out, and whether the crystal can be so doped or so heated isn't calculated.", "The remaining notes are on the crystal's structure and ground state.", "The gap in r²SCAN is typically 20 to 30% too narrow, by our tests."], "caution": "Some of these results are doubtful; see the notes after them.", "structure": {"cell": {"a": 4.982, "b": 10.675, "c": 7.974, "beta": 128.15}, "sites": [["Li", "4e", 0.0343, 0.0742, 0.2373], ["Li", "4e", 0.1884, 0.1621, 0.9969], ["Mg", "4e", 0.3089, 0.6652, 0.0005], ["Si", "4e", 0.4357, 0.0866, 0.749], ["O", "4e", 0.1054, 0.0902, 0.7473], ["O", "4e", 0.2455, 0.6605, 0.5391], ["O", "4e", 0.329, 0.1593, 0.5336], ["O", "4e", 0.4566, 0.0579, 0.2489]], "relaxed_in": "r²SCAN", "starting_structure": "a measured one from the Crystallography Open Database"}, "values": {"net_doping_per_cm3": [1e+18, 1e+19, 1e+20, 1e+21], "seebeck_coefficient_microvolt_per_K": {"300 K": [759, 561, 363, 167], "600 K": [815, 616, 418, 220], "900 K": [850, 652, 453, 255]}, "seebeck_coefficient_with_scattering_by_density_of_states_microvolt_per_K": {"300 K": [717, 519, 322, 134], "600 K": [786, 588, 389, 192], "900 K": [828, 629, 431, 233]}, "seebeck_coefficient_by_axis_microvolt_per_K": {"best conducting": {"300 K": [764, 566, 368, 169], "600 K": [807, 608, 410, 209], "900 K": [833, 635, 436, 236]}, "second": {"300 K": [732, 533, 335, 140], "600 K": [792, 594, 395, 197], "900 K": [838, 640, 442, 245]}, "third": {"300 K": [855, 656, 460, 271], "600 K": [924, 725, 527, 327], "900 K": [937, 738, 540, 339]}}, "conductivity_over_relaxation_time_1e18_per_ohm_m_s": {"300 K": [0.005, 0.05, 0.5, 4.6], "600 K": [0.0032, 0.032, 0.31, 2.9], "900 K": [0.0022, 0.022, 0.22, 2.1]}, "conductivity_over_relaxation_time_by_axis_1e18_per_ohm_m_s": {"best conducting": {"300 K": [0.01, 0.1, 1.0, 9.7], "600 K": [0.0065, 0.065, 0.64, 6.0], "900 K": [0.0043, 0.043, 0.42, 3.9]}, "second": {"300 K": [0.004, 0.04, 0.4, 3.3], "600 K": [0.0021, 0.021, 0.2, 1.8], "900 K": [0.0013, 0.013, 0.13, 1.2]}, "third": {"300 K": [0.00061, 0.0061, 0.061, 0.68], "600 K": [0.00093, 0.0093, 0.093, 0.97], "900 K": [0.001, 0.01, 0.1, 1.0]}}, "fermi_level_below_the_valence_band_top_eV": {"300 K": [-0.17, -0.11, -0.05, 0.02], "600 K": [-0.4, -0.28, -0.16, -0.03], "900 K": [-0.65, -0.47, -0.29, -0.1]}, "conductivity_mass_in_electron_masses": {"300 K": [5.6, 5.6, 5.7, 6.2], "600 K": [8.9, 8.9, 9.0, 9.7], "900 K": [13, 13, 13, 14]}, "seebeck_mass_in_electron_masses": {"300 K": [7.8, 7.8, 7.8, 7.2], "600 K": [6.0, 6.0, 6.0, 5.7], "900 K": [5.3, 5.3, 5.3, 5.1]}, "highest_power_factor_over_relaxation_time_1e10_W_per_m_K2_s": {"300 K": 13, "600 K": 14, "900 K": 13}, "doping_at_that_power_factor_per_cm3": {"300 K": 8e+20, "600 K": 1e+21, "900 K": 1e+21}, "seebeck_coefficient_at_that_power_factor_microvolt_per_K": {"300 K": 183, "600 K": 220, "900 K": 255}, "gap_of_these_bands_eV": 5.58}, "ground_state": {"method": "r²SCAN", "program": "dft", "energy_above_hull_meV_per_atom": 0, "magnetic_order": "none"}, "notes_on_the_results": {"notes": ["The holes are so heavy that they may hop rather than move in bands, which the calculation assumes.", "The bands have a gap of 5.58 eV, against a gap of 5.58 eV without spin–orbit coupling.", "Within 0.3 eV of their top, the valence bands have maxima at Γ (one valley), at the zone-boundary point k = (0.5, 0.5, 0) (one valley, 0.04 eV lower), at the zone-boundary point k = (0.5, 0, 0) (one valley, 0.10 eV lower), at the zone-boundary point k = (0.5, 0.5, 0) (one valley, 0.15 eV lower) and further off at other points. Here k is in the reciprocal axes of the conventional cell. Valleys with a barrier of under 15 meV between them count as one. Where two bands cross, the interpolation can make the crossing look like a valley.", "The sums count the calculated bands' states within 1.2 eV of the band edges, with BoltzTraP2's limit on the Fermi function's argument (fd._FD_XMAX) set to 60. For the second set, our script finds the mean squared velocity at each energy in bins of 0.005 meV, on up to eight randomly shifted k-meshes.", "BoltzTraP2 interpolated the bands from 417 k-points that symmetry leaves distinct, and misses further points near the edges by about 1 meV. The crystal's lattice planes lie up to 10.7 Å apart, so each k-point near a band edge was put on a line of 12 across the zone, at right angles to those planes. As a check, the sums were repeated with lines of half as many, and with a Fourier series that is smoother from one line to the next, each time with other random shifts. That changes the given tables of Seebeck coefficients and conductivities by 5% or less, with a coefficient's size taken as at least 86 μV/K and at most 500.", "The highest power factor is sought among the dopings of 10¹⁷ to 10²¹ per cm³ that give the coefficient the carriers' own sign, and leave the Fermi level within 0.5 eV of the gap. At 600 and 900 K it is still rising at one of those limits."]}, "run_times": {"this_property": ["r²SCAN+SOC single point with band energies, 3 runs (32 atoms, 36 k-points): from 20 s (bands at 47 k-points) to 37 s (bands at 106 k-points) on 16 vCPUs, summing to 89 s.", "r²SCAN+SOC single point with band energies, 2 runs (32 atoms, 36 k-points, bands at 130 k-points): 69 to 89 s each on 16 vCPUs (Intel Xeon).", "BoltzTraP2, band interpolation and Boltzmann transport, 3 runs (32 atoms, 20 bands): from 26 s (417 irreducible k-points) to 28 s (277 irreducible k-points) on 4 vCPUs (AMD EPYC), summing to 81 s.", "BoltzTraP2, band interpolation and search for valleys (32 atoms, 20 bands, 163 irreducible k-points): 3 s on 4 vCPUs (AMD EPYC).", "Together these used 71 vCPU-minutes."]}}